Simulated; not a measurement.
{"formula": "SrMg2CrH8", "space_group": "P-3m1", "property": "optical response and colour of a metal", "method": {"name": "r²SCAN", "program": "dft", "known_error": "In our tests on 21 metals, its reflectance near 633 nm missed the measured one by 4 percentage points in the median, but by 19 to 28 in copper, TiN and AuAl₂, and in an earlier test by 38 in VN."}, "notes": ["The spectrum is that of independent particles, without local fields or spin–orbit coupling. The free electrons' damping isn't calculated, but taken as 0.1 eV. The transitions between bands are smeared by 0.1 eV, and their lifetimes, which would smooth peaks and dips, are left out.", "A reflectance is a flat surface's at normal incidence, and the colour is that of its mirror reflection in daylight. They and ε are means over polarisations. The film is free-standing and has that mean ε, and the sunlight is AM1.5G. The sphere is far smaller than the wavelength, and a value for a range is a mean over photon energy.", "These are the figures of the magnetic order that is given, and can change much with that order. The plasma energy and colour can be far off if the moments are false.", "The lowest plasmon is taken as the first energy at which ε₁ rises through zero with an ε₂ under 2, or under 5 if that zero is sharp. The strongest peak of energy loss can lie far higher.", "The remaining notes are on the crystal's structure and ground state.", "r²SCAN can give a metal moments that are too large, or that the real one lacks, and can choose the wrong order.", "r²SCAN puts the magnetic metals Cr, Fe and Co too low in energy beside many of their compounds, so this crystal's energy above the hull may be too high."], "caution": "The crystal's structure or ground state is in some doubt; see the notes after the results.", "values": {"unscreened_plasma_energy_of_free_electrons_eV": 1.5, "least_unscreened_plasma_energy_over_polarisations_eV": 0.6, "polarisation_of_plasmon_and_onset": "across c", "lowest_plasmon_eV": 1.26, "interband_onset_eV": null, "width_of_clear_window_above_plasmon_eV": 1.58, "reflectance_percent": {"450 nm": 15, "550 nm": 14, "633 nm": 10, "650 nm": 10}, "permittivity_at_633_nm": {"ε1": 3.8, "ε2": 0.03}, "interband_ε2": {"0.5 eV": 5.8, "0.75 eV": 1.4, "1 eV": 1.1, "1.25 eV": 0.59, "1.5 eV": 0.25, "2 eV": 0.0, "3 eV": 1.3, "5 eV": 3.2}, "colour_CIELAB": {"L*": 43, "a*": -6, "b*": -4, "C*": 7}, "sunlight_absorbed_by_an_opaque_piece_percent": 80, "daylight_through_a_10_nm_film_percent": 93, "width_of_hyperbolic_range_eV": 0.71, "absorption_of_a_small_sphere_in_water_um2_per_um3": {"400 to 700 nm": 3.0, "700 to 1350 nm": 7.8}, "mean_interband_ε2_from_800_to_2500_nm": 1.3}, "structure": {"cell": {"a": 4.626, "c": 6.593}, "sites": [["Sr", "1a", 0, 0, 0], ["Mg", "2d", "1/3", "2/3", 0.3716], ["Cr", "1b", 0, 0, 0.5], ["H", "2d", "1/3", "2/3", 0.0836], ["H", "6i", 0.169, 0.831, 0.6488]], "relaxed_in": "r²SCAN", "starting_structure": "a calculated one, made by putting other elements into a structure from the Materials Project or the Crystallography Open Database and relaxing it with the learned potential PET-OMat"}, "ground_state": {"method": "r²SCAN", "program": "dft", "energy_above_hull_meV_per_atom": 37, "magnetic_order": "ferromagnetic", "kind_of_order_is_decided_in_this_method": false}, "notes_on_the_results": {"notes": ["The free electrons' plasma energy is 1.50 eV (1.8 across c and 0.6 along c). The plasmon is given for light polarised across c, where the crystal conducts best. With the transitions between bands, the lowest plasmon lies at 1.26 eV, where that polarisation's ε₁ rises through zero and ε₂, with the free electrons' part, is 0.63. By axis, the lowest plasmons are: 1.26 eV across c and none under 8 eV (a zero at 0.25 eV is too damped) along c.", "Up to 8 eV, the mean ε₂ of the transitions between bands has a local peak of 6.5 at 7.2 eV. For light polarised across c, the ε₂ of the transitions between bands is already over 1 at 0.3 eV, the lowest energy that is looked at, so no onset is given. But it falls under 1 higher up. Counting only energies below 5 eV, it stays there longest from 1.09 eV, and that stretch ends at 2.84 eV. It stays under 1 from the plasmon up to 2.84 eV, which is a clear window of 1.58 eV.", "At 633 nm, depending on the polarisation, it reflects 8% across c and 15% along c, a contrast of 7 points.", "Between 0.5 and 5 eV, a small sphere of it in water absorbs with its most prominent peak at 0.90 eV, where its cross-section for each volume is 35 μm² per μm³ and ε is −3.4 + 1.9i for the polarisation that absorbs most. The sphere's plasmon needs ε₁ near −3.5 and a small ε₂.", "From 0.39 eV to 1.10 eV the crystal is hyperbolic: ε₁ is negative for one polarisation and positive for another, and in both larger in size than ε₂. The loss matters least at 0.72 eV, where ε is −8.1 + 2.9i across c and 3.9 + 0.67i along c. Its lower end is set by the positive ε₁, and just beyond it ε is 2.0 + 2.1i along c. Its upper end is set by the negative ε₁, and just beyond it ε is −1.1 + 1.1i across c.", "The remaining notes are on the crystal's structure and ground state.", "The magnetic order is undecided, since the lowest states are too close to rank with confidence.", "The ground state's Fermi level lies about 0.7 eV above a gap of about 1.1 eV, with 1 electron between them for every 12 atoms."]}, "run_times": {"this_property": ["r²SCAN single point with independent-particle optics (12 atoms, 1,152 k-points, 79 bands, k·p interpolation between the k-points, spin-polarised): 40 s on 16 vCPUs (Intel Xeon)."]}}